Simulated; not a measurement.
{"formula": "BaPdIrO6", "space_group": "P312", "property": "refractive index and optical absorption", "method": {"name": "r²SCAN by independent particles, moved to HSE06's gap, without excitons, local fields, phonons or spin–orbit coupling", "program": "dft", "known_error": "We have no test on magnets, and in our tests on 54 other crystals with direct gaps over 1.2 eV, it missed the refractive index measured below the gap by 3% on average."}, "notes": ["Spin–orbit coupling, which is left out, may change the gap and this spectrum.", "The onsets share the error of HSE06's gap. In our one test on a magnet of a 4d or 5d metal HSE06's gap was about 2 eV wider than the measured one, and in 44 magnetic insulators of 3d metals it missed by 0.7 eV on average.", "The remaining notes are on the crystal's structure and ground state.", "The magnetic orders were compared without spin–orbit coupling, which is strong on Ir, and can change which is lowest.", "r²SCAN can choose the wrong magnetic order, or give one to a crystal that really has none."], "caution": "Some of these results are doubtful; see the notes after them.", "values": {"refractive_index_at_long_wavelengths": 2.55, "electronic_permittivity": 6.51, "refractive_index_at_589_nm": 3.08, "refractive_index_at_589_nm_by_polarisation": {"across c": 3.2, "along c": 2.84}, "birefringence_at_long_wavelengths": 0.307, "birefringence_at_589_nm": 0.36, "abbe_number": null, "onset_of_direct_absorption_at_1_per_μm_eV": 1.93, "onset_above_band_gap_eV": 0.13, "onset_of_direct_absorption_at_10_per_μm_eV": 2.38, "direct_absorption_at_589_nm_per_μm": 0.64, "efficiency_of_an_ideal_solar_cell_0.5_μm_thick_by_direct_absorption_percent": 19.4}, "structure": {"cell": {"a": 5.228, "c": 5.766}, "sites": [["Ba", "1a", 0, 0, 0], ["Pd", "1d", "1/3", "2/3", 0.5], ["Ir", "1f", "2/3", "1/3", 0.5], ["O", "6l", 0.3784, 0.0094, 0.6859]], "relaxed_in": "r²SCAN", "starting_structure": "a calculated one from the Alexandria database"}, "ground_state": {"method": "r²SCAN", "program": "dft", "energy_above_hull_meV_per_atom": 11, "magnetic_order": "antiferromagnetic"}, "notes_on_the_results": {"notes": ["Every transition is moved up by 1.22 eV, which makes the least direct gap 1.93 eV, as in HSE06. The band gap in HSE06 is 1.80 eV, and without phonons nothing is absorbed between the two.", "The transition across r²SCAN's least direct gap is forbidden or nearly so: its Kane energy 2|p|²/m is under 0.01 eV. No transition at that point up to 3.0 eV higher has a mean Kane energy of 1 eV.", "Up to 9 eV, the mean ε₂, smoothed, has 5 peaks, of which the lowest in energy and the most prominent are 8.0 at 2.9 eV, 6.6 at 3.7 eV, 6.0 at 5.2 eV and 8.5 at 8.0 eV.", "Light of 589 nm lies above the direct gap, so the index there is the real part of a complex one, which we haven't tested and which can change fast with the wavelength. The mean index rises by 0.4482 from 656 to 486 nm, for an Abbe number of 4.7, which doesn't count, since the crystal absorbs at or near those wavelengths.", "Sunlight (AM1.5G) offers 19.6 mA/cm² above the band gap of 1.80 eV, of which a film 500 nm thick on a mirror, with no reflection at its front, absorbs 14.1 by direct transitions. With only the radiative loss of a perfect absorber with that gap, a film's efficiency would be 19.4%. That is as uncertain as the absorption near the edge.", "The shift exceeds the gap that it corrects, so the strength of the absorption near the edge is uncertain. Where that absorption is strong, the index is uncertain too, even at long wavelengths. In a magnet one shift for all transitions is crude, and those within an ion's own shell, which colour many such crystals, are missing. If p, d or f levels of Ir form a band edge, spin–orbit coupling mixes them, which can brighten a weak or forbidden transition, though not one that parity forbids.", "HSE06 can hold up moments and open a false gap in a compound of a 4d or 5d metal that is really a metal, as many ruthenates and molybdates are.", "The remaining notes are on the crystal's structure and ground state.", "Without a U, the gap in r²SCAN of a compound with moments on an open d shell can be several times too narrow."]}, "run_times": {"this_property": ["HSE06 single point with band energies (18 atoms, 32 k-points, bands at 1 k-point, spin-polarised): 54 s on 16 vCPUs (AMD EPYC).", "r²SCAN single point with independent-particle optics, 2 runs (18 atoms, 196 k-points, spin-polarised): 29 s (1 k-point for the optics, 54 empty bands) and 13 min (88 empty bands) on 16 vCPUs (AMD EPYC).", "Together these used 3.9 vCPU-hours."]}}